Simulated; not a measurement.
{"formula": "LaBi3Mn4O12", "space_group": "Pm", "property": "surface energy and work function", "of": {"face": "(0 1 0)", "terminations": ["2 O, with 2 Mn at 0.32 Å, 2 O at 0.63 Å and LaBiO2 at 2.27 Å beneath it as cut", "Bi2O2, with 2 O at 1.62 Å beneath it as cut"]}, "method": {"name": "r²SCAN on a slab", "program": "dft"}, "notes": ["The slab's two sides differ, so its energy and stress are their means, and any pair of numbers is in the order of the terminations.", "The slab is bare and stoichiometric. A learned potential (PET-OMat) chose its cut and starting positions, from which r²SCAN relaxed it, with its middle held.", "The values leave out spin–orbit coupling.", "The remaining notes are on the crystal's structure and ground state.", "Without a U, r²SCAN can turn an insulating oxide or halide with moments into a metal.", "r²SCAN can give a metal moments that are too large, or that the real one lacks, and can choose the wrong order."], "caution": "Some of these results are doubtful; see the notes after them.", "structure": {"cell": {"a": 5.45, "b": 7.797, "c": 5.616, "beta": 90.69}, "sites": [["La", "1a", -0.0061, 0, -0.0259], ["Bi", "1a", 0.4778, 0, 0.4797], ["Bi", "1b", 0.4912, 0.5, 0.381], ["Bi", "1b", 0.9767, 0.5, 0.879], ["Mn", "2c", 0.4839, 0.2509, 0.9324], ["Mn", "2c", 0.9851, 0.2511, 0.4324], ["O", "1a", 0.552, 0, 0.9124], ["O", "1a", 0.8968, 0, 0.417], ["O", "1b", 0.0718, 0.5, 0.4538], ["O", "1b", 0.3978, 0.5, 0.9619], ["O", "2c", 0.1892, 0.2149, 0.7261], ["O", "2c", 0.2758, 0.2056, 0.2326], ["O", "2c", 0.695, 0.2923, 0.6352], ["O", "2c", 0.7821, 0.2911, 0.1364]], "relaxed_in": "r²SCAN", "starting_structure": "a calculated one from the Alexandria database", "slab": {"atoms": 40, "thickness_A": 15.6, "surface_cell": {"a": 5.45, "b": 5.62, "gamma": 90.7}}}, "values": {"mean_surface_energy_J_per_m2": null, "work_function_eV": null}, "ground_state": {"method": "r²SCAN", "program": "dft", "energy_above_hull_meV_per_atom": 40, "magnetic_order": "ferromagnetic", "kind_of_order_is_decided_in_this_method": false}, "notes_on_the_results": {"notes": ["The slab, or the cell that it's set against, may not have kept the crystal's state of spins and orbitals. So its figures are unreliable, and none is given as a value.", "The cut breaks 16.3 Bi–O (2.42 to 2.67 Å) and 6.5 Mn–O (2.00 to 2.01 Å) bonds per nm², besides 3.3 Bi–O (2.71 Å) contacts, for the two new faces together.", "In r²SCAN+U (U = 1.7 eV on Mn) the crystal has a gap of 0.29 eV. Here it's relaxed and cut without the U, which our slabs keep only for closed shells, or for magnets with a clear gap. The slab's d or f electrons may still have settled in other orbitals than the crystal's, which isn't checked directly.", "The remaining notes are on the crystal's structure and ground state.", "A state with opposed spins, which keeps the starting structure's unequal bonds, lies a little higher, and the real crystal may be in it. The gap depends on the magnetic order: on the k-points of the final runs in r²SCAN, an order with opposed spins at +16.5 meV per Mn has a gap of about 0.9 eV, where the given order has none."], "on_the_method": {"known_error": "None applies, since it gives no value."}}, "run_times": {"this_property": ["The learned potential PET-OMat, first guess at the structure, which DFT may not use (20 atoms): 11 s on 4 vCPUs (AMD EPYC).", "The learned potential PET-OMat, screening and relaxations of candidate slabs, 3 runs (at most 96 atoms): from 1.8 min (1 face) to 6.5 min (13 faces) on 16 vCPUs (AMD EPYC), summing to 12 min.", "r²SCAN relaxation in a fixed cell, 4 runs (40 atoms, spin-polarised, cell with vacuum): from 98 s (35 k-points, 8 steps) to 7.4 min (49 k-points, 10 steps) on 16 vCPUs, summing to 18 min.", "r²SCAN single point, 7 runs (spin-polarised): from 72 s (20 atoms, 840 k-points) to 3.2 min (40 atoms, 100 k-points, cell with vacuum) on 16 vCPUs (AMD EPYC), summing to 13 min.", "Together these used 11 vCPU-hours.", "These runs were for 4 cuts of its faces together."]}}